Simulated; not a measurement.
{"formula": "Cs2NaAlF6", "space_group": "R-3m", "property": "surface energy and band edges", "of": {"face": "(1 0 -1 1)", "terminations": ["Cs, with F (out of 3 F) at 0.33 Å and NaF2 at 1.43 Å beneath it as cut", "Cs, with F at 0.18 Å, 2 F (out of 3 F) at 0.55 Å and Al at 1.48 Å beneath it as cut"]}, "method": {"name": "r²SCAN on a slab", "program": "dft"}, "notes": ["The cut isn't flat, but goes round some atoms.", "The cut breaks 29.0 Cs–F (3.07 to 3.32 Å) and 4.8 Na–F (2.29 Å) bonds per nm², for the two new faces together.", "The slab's two sides differ, so its energy and stress are their means, and any pair of numbers is in the order of the terminations.", "The slab is bare and stoichiometric. A learned potential (PET-OMat) chose its cut.", "The remaining notes are on the crystal's structure and ground state.", "The gap of a halide in r²SCAN is typically 25 to 35% too narrow, by our tests."], "caution": "Some of these results are doubtful; see the notes after them.", "values": {"mean_surface_energy_J_per_m2": null, "ionisation_energy_eV": null, "electron_affinity_eV": null}, "structure": {"cell": {"a": 6.168, "c": 29.746}, "sites": [["Cs", "6c", 0, 0, 0.128], ["Cs", "6c", 0, 0, 0.2808], ["Na", "6c", 0, 0, 0.402], ["Al", "3a", 0, 0, 0], ["Al", "3b", 0, 0, 0.5], ["F", "18h", 0.1368, 0.8632, 0.4635], ["F", "18h", 0.1411, 0.8589, 0.035]], "relaxed_in": "r²SCAN", "starting_structure": "a measured one from the Crystallography Open Database", "slab": {"atoms": 60, "thickness_A": 15.8, "surface_cell": {"a": 6.17, "b": 10.54, "gamma": 107.0}}}, "ground_state": {"method": "r²SCAN", "program": "dft", "energy_above_hull_meV_per_atom": 0, "magnetic_order": "none"}, "notes_on_the_results": {"notes": ["As cut, the slab has an electric field inside, from a polar cut or from charge that passes between its sides, and it wasn't relaxed. Another termination of this face needn't have one. Such a field tilts a slab's levels, and makes its energy depend on its thickness. So its figures are unreliable, and none is given as a value.", "The remaining notes are on the crystal's structure and ground state.", "Learned potentials relaxed some other structures of this formula and put them higher, and DFT didn't calculate them, so one may still be lower."], "on_the_method": {"known_error": "None applies, since it gives no value."}}, "run_times": {"this_property": ["The learned potential PET-OMat, first guess at the structure, which DFT may not use (20 atoms): 9 s on 4 vCPUs (Intel Xeon).", "The learned potential PET-OMat, screening and relaxations of candidate slabs, 3 runs (at most 128 atoms): from 2.4 min (1 face) to 9.4 min (14 faces) on 16 vCPUs (AMD EPYC), summing to 15 min.", "r²SCAN relaxation in a fixed cell, 6 runs (cell with vacuum): from 29 s (60 atoms, 6 k-points, 4 steps) to 2.1 min (120 atoms, 4 k-points, 7 steps) on 16 vCPUs (AMD EPYC), summing to 6.7 min.", "r²SCAN single point, 16 runs: from 10 s (40 atoms, 20 k-points) to 2.5 min (60 atoms, 81 k-points, cell with vacuum) on 16 vCPUs (AMD EPYC), summing to 13 min.", "r²SCAN single point, 2 runs (20 atoms, 40 k-points): 12 to 17 s each on 4 vCPUs (AMD EPYC).", "r²SCAN single point with band energies, 3 runs (bands at 14 k-points, cell with vacuum): from 62 s (80 atoms, 8 k-points) to 3.1 min (120 atoms, 4 k-points) on 16 vCPUs (AMD EPYC), summing to 6.8 min.", "r²SCAN single point with band energies (20 atoms, 25 k-points, bands at 1 k-point): 9 s on 4 vCPUs (AMD EPYC).", "HSE06 single point with band energies (20 atoms, 25 k-points, bands at 1 k-point): 13 s on 16 vCPUs (AMD EPYC).", "HSE06 single point, 3 runs (cell with vacuum): from 69 s (60 atoms, 4 k-points) to 1.9 min (80 atoms, 4 k-points) on 16 vCPUs (AMD EPYC), summing to 4.4 min.", "Together these used 12 vCPU-hours.", "These runs were for 4 cuts of its faces together."]}}